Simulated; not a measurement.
{"material": "AlN with Mg on 16.7% of the cation sites and Ti on 16.7% of the cation sites, as a (0001) film at +2% biaxial strain", "wanted": "its permittivity, stiffness and piezoelectric constants", "series": ["AlN with n Mg on cation sites and n Ti on cation sites, in a cell of 48 formula units, as a film at +2% strain: the number n changes", "AlN with 8 Mg on cation sites and 8 Ti on cation sites, in a cell of 48 formula units, as a film: the strain changes", "AlN with 8 X on cation sites and 8 Ti on cation sites, in a cell of 48 formula units, as a film at +2% strain: the element X changes", "AlN with 8 Mg on cation sites and 8 X on cation sites, in a cell of 48 formula units, as a film at +2% strain: the element X changes"], "method": "Plane-wave PAW DFT in our DFT code, at 0 K, in a neutral periodic cell of 48 formula units, Al32Mg8Ti8N48, with a smooth cutoff centred at 570 eV (510 in HSE06). Structures were searched with the learned potential PET-MAD, and relaxed on the forces of r²SCAN+rVV10. The cations are in one fixed quasi-random arrangement. The film is a bulk cell with no surfaces, whose plane is held at this strain from the same composition's stress-free wurtzite phase (positive is tensile). Its height is free. Values in r²SCAN, PBEsol and LDA are each relaxed again in that functional, on its own lattice. Gaps are between the last filled and the first empty level on four k-points that include Γ, after a search for lower electronic states, and HSE06's are on the r²SCAN+rVV10 structures. Optical permittivities and Born charges are by perturbation theory, on k-points that our DFT code refines. The ions' harmonic response, the stiffness and the Berry phases are by finite differences on the k-point (¼, ¼, ¼).", "definitions": "Permittivities are relative and at fixed strain, stiffnesses are at fixed field, and piezoelectric constants are the proper ones. All are those of one domain, with no part from moving walls, hopping defects or a change of phase. Axis 3 is c, from a cation to the anion that it bonds along c, and the tensors are averaged about it. d33f = e33/C33 and e31f = e31 − e33·C13/C33 are a clamped film's, kt² = e33²/(e33² + ε₀·ε33·C33), and the sound speed is the longitudinal one at open circuit. Stiffnesses are the slopes of the stress in the strained state, and C13 is that of σ3. The effective polar frequency is that at which one vibration with all the Born charges' strength would give the ions' part of the permittivity. The shifts are means along axis 3, for a field or a strain along it, and linearity is tested only there. Coordinations are Hoppe's effective ones.", "known_errors": ["Mean errors of r²SCAN+rVV10 against measurements at room temperature, with marks that were set beforehand: undoped wurtzites' stiffness, 5% on 15 values (mark 10%); undoped wurtzites' piezoelectric constants, 17% on 6 values (mark 20%); undoped wurtzites' static permittivity, 8% on 5 values (mark 15%); AlScN's stiffness, 5% on 14 values (mark 10%) and 8% on 6 changes with doping (mark 50%); AlScN's piezoelectric constants e, 10% on 11 values (mark 20%) and 22% on 2 changes with doping (mark 50%); AlScN's piezoelectric constants d, 13% on 7 values (mark 30%); d33 in wurtzite alloys other than AlScN, 57% on 4 values (mark 30%), which misses; their gain in d33, 37% on 6 changes with doping (mark 50%); AlN alloys' coupling, 36% on 7 values (mark 30%) and 65% on 2 changes with doping (mark 50%), which misses; AlN alloys' sound speed, 6% on 5 values (mark 7%) and 20% on 3 changes with doping (mark 50%); AlN alloys' static permittivity, 19% on 8 values (mark 20%); wurtzites' optical permittivity, 12% on 11 values (mark 10%) and 37% on 5 changes with doping (mark 50%), which misses.", "For AlN and its alloys alone, the sizes were off by these amounts: static permittivity −35 to +15% (9 values); constants e −13 to +24% (14 values); constants d −22 to +28% (9 values); coupling −4 to +94% (7 values); stiffness −16 to +14% (19 values); optical permittivity −6 to −3% (3 values).", "Most alloys' measured values are films' or resonators', and laboratories differ by up to about half, so that error may not all be the method's. Strained films, GaN's piezoelectric constants and hosts other than AlN, GaN and ZnO weren't checked against measurements.", "Against denser k-meshes, in three alloys, the semilocal permittivities, stiffnesses and e33 moved by 0.2% at most, and the shears' e by under 2%.", "In 8 polar cells VASP, along our DFT code's patterns of shifts, differed on average by 12.6% in the ions' part of ε33, 1.2% in e33 and 0.3% in C33.", "In 12 nitride alloys, the standard deviation between two or three quasi-random arrangements was 0 to 8% in e33, 1 to 12% in d33f and 0 to 5% in ε33."], "phases": {"wurtzite": {"static_permittivity_33": {"r²SCAN+rVV10": 12.84, "r²SCAN": 12.79, "PBEsol": 14.0, "LDA": 13.85}, "static_permittivity_11": {"r²SCAN+rVV10": 9.67, "r²SCAN": 9.72, "PBEsol": 10.31, "LDA": 10.07}, "optical_permittivity_33": {"r²SCAN+rVV10": 5.34, "r²SCAN": 5.31, "PBEsol": 5.91, "LDA": 5.84}, "optical_permittivity_11": {"r²SCAN+rVV10": 5.01, "r²SCAN": 4.99, "PBEsol": 5.47, "LDA": 5.41}, "e33_C_per_m2": {"r²SCAN+rVV10": 2.63, "r²SCAN": 2.51, "PBEsol": 2.78, "LDA": 2.99}, "e31_C_per_m2": {"r²SCAN+rVV10": -0.51, "r²SCAN": -0.47, "PBEsol": -0.55, "LDA": -0.6}, "e15_C_per_m2": {"r²SCAN+rVV10": -0.1, "r²SCAN": -0.09, "PBEsol": -0.13, "LDA": -0.15}, "d33f_pm_per_V": {"r²SCAN+rVV10": 13.65, "r²SCAN": 12.74, "PBEsol": 16.53, "LDA": 17.87}, "e31f_C_per_m2": {"r²SCAN+rVV10": -2.13, "r²SCAN": -1.94, "PBEsol": -2.5, "LDA": -2.86}, "thickness_coupling_kt2_percent": {"r²SCAN+rVV10": 24.0, "r²SCAN": 22.0, "PBEsol": 27.1, "LDA": 30.3}, "C33_GPa": {"r²SCAN+rVV10": 192, "r²SCAN": 197, "PBEsol": 168, "LDA": 167}, "C11_GPa": {"r²SCAN+rVV10": 308, "r²SCAN": 306, "PBEsol": 289, "LDA": 304}, "C12_GPa": {"r²SCAN+rVV10": 122, "r²SCAN": 118, "PBEsol": 121, "LDA": 131}, "C13_GPa": {"r²SCAN+rVV10": 119, "r²SCAN": 116, "PBEsol": 118, "LDA": 127}, "C44_GPa": {"r²SCAN+rVV10": 113, "r²SCAN": 113, "PBEsol": 104, "LDA": 109}, "sound_speed_along_c_km_per_s": {"r²SCAN+rVV10": 8.81, "r²SCAN": 8.83, "PBEsol": 8.42, "LDA": 8.47}, "gap_eV": {"r²SCAN+rVV10": 1.79, "r²SCAN": 1.8, "PBEsol": 1.53, "LDA": 1.5, "HSE06": 2.71}, "lattice_constants_A": {"r²SCAN+rVV10": [3.249, 4.901], "r²SCAN": [3.253, 4.915], "PBEsol": [3.257, 4.891], "LDA": [3.232, 4.838]}, "what_explains_them_in_r²SCAN+rVV10": {"c_over_a": 1.508, "mean_u": 0.3959, "least_and_most_buckling_of_a_column_A": [0.34, 0.6], "volume_per_cation_site_A3": 22.41, "density_g_per_cm3": 3.263, "by_element": {"Al": {"coordination": 3.9, "bond_A": 1.908, "bader_charge_e": 2.49, "born_charge_11_33_e": [2.65, 2.83], "shift_against_N_pm_per_MV_per_cm": 0.28, "shift_against_N_pm_per_percent_of_strain": 1.22}, "Mg": {"coordination": 3.9, "bond_A": 2.07, "bader_charge_e": 1.7, "born_charge_11_33_e": [1.86, 2.1], "shift_against_N_pm_per_MV_per_cm": 0.38, "shift_against_N_pm_per_percent_of_strain": 1.86}, "Ti": {"coordination": 3.9, "bond_A": 1.933, "bader_charge_e": 2.04, "born_charge_11_33_e": [3.42, 3.83], "shift_against_N_pm_per_MV_per_cm": 0.38, "shift_against_N_pm_per_percent_of_strain": 2.07}, "N": {"coordination": 3.8, "bond_A": 1.93, "bader_charge_e": -2.29, "born_charge_11_33_e": [-2.65, -2.87]}}, "mean_stress_in_the_plane_GPa": 6.5, "effective_polar_frequency_11_33_per_cm": [603, 512], "ions'_part_of_the_permittivity_33": {"linear": 7.5, "between fields of ±1 MV/cm": 7.49}, "with_the_ions_clamped": {"e33_C_per_m2": -0.43, "C33_GPa": 365}, "ions'_part_of_e33_C_per_m2": {"linear": 3.05, "between strains of ±0.5%": 3.06}}}}, "changes": {"from": "AlN with Mg on 16.7% of the cation sites and Ti on 16.7% of the cation sites, as a (0001) film at 0% biaxial strain", "the wurtzite phase's static permittivity along c": {"r²SCAN+rVV10": 1.17, "r²SCAN": 1.11, "PBEsol": 1.4, "LDA": 1.49, "methods_agree_on_the_sign": "yes"}, "the wurtzite phase's e33, in C/m²": {"r²SCAN+rVV10": 0.73, "r²SCAN": 0.69, "PBEsol": 0.8, "LDA": 0.88, "methods_agree_on_the_sign": "yes"}, "the wurtzite phase's d33 with its plane clamped, in pm/V": {"r²SCAN+rVV10": 6.32, "r²SCAN": 5.76, "PBEsol": 8.09, "LDA": 9.12, "methods_agree_on_the_sign": "yes"}, "the wurtzite phase's thickness coupling kt², in %": {"r²SCAN+rVV10": 12.1, "r²SCAN": 11.1, "PBEsol": 14.1, "LDA": 15.9, "methods_agree_on_the_sign": "yes"}, "the wurtzite phase's C33, in GPa": {"r²SCAN+rVV10": -67, "r²SCAN": -64, "PBEsol": -67, "LDA": -74, "methods_agree_on_the_sign": "yes"}}, "r²SCAN+rVV10_structure_of_the_wurtzite_phase": {"cell_A": [[9.748, 0.0, 0.0], [0.0, 11.256, 0.0], [0.0, 0.0, 9.801]], "fractional_positions": {"Al": "0.9955 0.0028 0.0009; 0.1667 0.2448 0.0038; 0.0037 0.1623 0.2523; 0.9946 0.0027 0.5042; 0.1644 0.2497 0.5046; 0.9994 0.1684 0.7512; 0.1631 0.4126 0.7475; 0.9929 0.6700 0.2550; 0.1642 0.9247 0.2516; 0.9979 0.4981 0.5087; 0.9933 0.6676 0.7453; 0.1644 0.9214 0.7497; 0.3303 0.1648 0.2548; 0.5026 0.4099 0.2541; 0.5027 0.2463 0.5076; 0.3356 0.4990 0.0048; 0.5044 0.7497 0.9952; 0.5039 0.9248 0.2556; 0.5100 0.7556 0.5043; 0.5018 0.9130 0.7530; 0.8348 0.2452 0.9979; 0.6657 0.1619 0.2536; 0.6684 0.9992 0.5031; 0.8333 0.2445 0.5036; 0.6679 0.1655 0.7490; 0.8311 0.4140 0.7491; 0.6622 0.4983 0.9965; 0.8316 0.9231 0.2544; 0.6701 0.5000 0.5052; 0.8309 0.7552 0.5044; 0.6698 0.6667 0.7538; 0.8353 0.9219 0.7542", "Mg": "0.1662 0.4105 0.2460; 0.3384 0.9979 0.9938; 0.3376 0.0005 0.4978; 0.3337 0.1627 0.7423; 0.5039 0.4155 0.7434; 0.3366 0.6716 0.7483; 0.6679 0.9987 0.9959; 0.8286 0.7572 0.9926", "Ti": "0.9993 0.4990 0.9909; 0.1632 0.7532 0.9982; 0.1609 0.7536 0.4991; 0.4991 0.2516 0.9943; 0.3368 0.6684 0.2386; 0.3299 0.4961 0.4984; 0.8342 0.4121 0.2463; 0.6711 0.6678 0.2449", "N": "0.9982 0.0004 0.1970; 0.1641 0.2371 0.1944; 0.9981 0.1663 0.4454; 0.1591 0.4191 0.4548; 0.0007 0.0048 0.6952; 0.1520 0.2554 0.6951; 0.0006 0.1691 0.9466; 0.1698 0.4163 0.9512; 0.9893 0.5095 0.1888; 0.1583 0.7518 0.2011; 0.9928 0.6623 0.4490; 0.1479 0.9113 0.4437; 0.9968 0.5001 0.7039; 0.1507 0.7551 0.6914; 0.0062 0.6610 0.9403; 0.1533 0.9118 0.9468; 0.3332 0.9980 0.2147; 0.5021 0.2485 0.1990; 0.3325 0.1834 0.4471; 0.5077 0.4165 0.4485; 0.3325 0.9826 0.7066; 0.5135 0.2439 0.6940; 0.3336 0.1786 0.9554; 0.4971 0.4215 0.9583; 0.3469 0.5033 0.2028; 0.5043 0.7534 0.1977; 0.3379 0.6715 0.4414; 0.5163 0.9101 0.4444; 0.3194 0.4966 0.6859; 0.5162 0.7496 0.6917; 0.3321 0.6657 0.9703; 0.5040 0.9016 0.9424; 0.6685 0.0019 0.2072; 0.8348 0.2467 0.1956; 0.6696 0.1669 0.4460; 0.8355 0.4148 0.4433; 0.6700 0.0007 0.6971; 0.8347 0.2510 0.6964; 0.6702 0.1782 0.9434; 0.8298 0.4139 0.9493; 0.6666 0.4943 0.1969; 0.8333 0.7541 0.2087; 0.6706 0.6639 0.4411; 0.8349 0.9174 0.4495; 0.6829 0.5070 0.6934; 0.8332 0.7521 0.6985; 0.6578 0.6568 0.9498; 0.8458 0.9252 0.9403"}}, "run_times": ["one phase's search with PET-MAD, and its r²SCAN+rVV10 relaxations in our DFT code, 2 runs (96 atoms): 108 to 246 s each on 8 vCPUs (AMD EPYC).", "one phase's r²SCAN+rVV10 relaxations in our DFT code as a clamped film, with starts and steps from PET-MAD (96 atoms): 157 s on 8 vCPUs (Intel Xeon).", "r²SCAN+rVV10 relaxations and responses to fields and strains, for 1 phase, in our DFT code (96 atoms): 1,449 s on 16 vCPUs (Intel Xeon).", "the phases relaxed again in r²SCAN, in our DFT code, with steps from PET-MAD (96 atoms): 82 s on 8 vCPUs (Intel Xeon).", "r²SCAN relaxations and responses to fields and strains, for 1 phase, in our DFT code (96 atoms): 997 s on 16 vCPUs (Intel Xeon).", "the phases relaxed again in PBEsol, in our DFT code, with steps from PET-MAD (96 atoms): 53 s on 8 vCPUs (AMD EPYC).", "PBEsol relaxations and responses to fields and strains, for 1 phase, in our DFT code (96 atoms): 328 s on 16 vCPUs (AMD EPYC).", "the phases relaxed again in LDA, in our DFT code, with steps from PET-MAD (96 atoms): 184 s on 8 vCPUs (Intel Xeon).", "LDA relaxations and responses to fields and strains, for 1 phase, in our DFT code (96 atoms): 710 s on 16 vCPUs (Intel Xeon).", "HSE06 single points in our DFT code, with a search for lower electronic states (96 atoms): 319 s on 16 vCPUs (Intel Xeon)."]}